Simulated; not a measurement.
{"reaction": "[NiF₃(H₂O)₃] + e⁻ ⇌ [NiF₃(H₂O)₃]⁻", "what": "Reduction of Ni(III) with 3 × fluoride, at a net charge of 0, to Ni(II), with no proton", "ligand": {"name": "fluoride", "as_a_neutral_molecule": "HF", "SMILES_without_its_movable_protons,_and_with_its_donors_numbered": "[F-:1]"}, "about": "An equilibrium in water at 25 °C and infinite dilution, of the sort that decides what wet etches, cleans and polishes dissolve and keep in solution. A complex here has one central atom, and is given in its lowest form found, with whatever number of bound waters that has. Ions and ligands are crossed to fill series, so many of these species would really precipitate, polymerise or react further, or form too slowly to be seen, and none of that is considered.", "series": ["Reduction of M(III) with 3 × fluoride, at a net charge of 0, to M(II), with no proton", "Reduction of Ni(III) with 3 × L, at a net charge of 0, to Ni(II), with no proton", "Reduction of Ni(III) with n × fluoride, at a net charge of +3 − n, to Ni(II), with no proton", "Reduction of Ni(III) with 3 × fluoride, at a net charge of q, to Ni(II), with no proton"], "method": {"solvent": "There are two models of the water, both inside a continuum. The fuller one gives each solute 12 explicit outer waters, beyond any that are bound to its centre. The other has no outer waters. The continuum has no hydrogen bonds, and hydrates small or highly charged ions too weakly, so without outer waters a reaction that neutralises charge is often too favourable by many powers of ten.", "structures": "The learned potential OrbMol-v2, with a cheap continuum and corrections from DFT, searched the number of bound waters, the donors, the protons' places, the shape and the conformation. The lowest forms were then relaxed in B3LYP-D4 by PySCF, in C-PCM water with SMD's radii, with def2-SVP on H to F, def2-TZVP on heavier atoms (less the main groups' f functions), and diffuse functions on N, chalcogens and halogens. They were ranked by their free energy in ωB97M-V, the main method, less 8 kJ/mol for each bound water, which is our estimate of its gain from outer waters. The lowest was given outer waters, as were any close second and any likely form with one or two more bound waters, which may last only among outer ones. The lowest of those was then taken, by that method and the potential's vibrations, or by DFT's own where those were in doubt. It's used in every method. The model with no outer waters uses the form from which that cluster was begun, which needn't be its own lowest. Except under its clusters, a species is described below as it is with no outer waters.", "outer_waters": "The learned potential searched about 250 arrangements of the outer waters on that form, and B3LYP-D4 relaxed the whole of the likeliest cluster in which the solute keeps its protons and ligands. Its vibrations are from one-sided differences of DFT's forces, less the potential's estimate of their anharmonic error. A solute X has the chemical potential of X(H₂O)₁₂, less that of (H₂O)₁₂ at a twelfth of the liquid's concentration. One minimum so stands for the liquid's many arrangements. Bound waters may come off as it relaxes, which leaves more than 12 outer ones, and those further ones are subtracted at water's own chemical potential. The solute's conformation isn't searched again among the waters, so it may keep an inner hydrogen bond that they would really open. A free ligand, or an ion with only water's ligands, usually has the mean of two or three independent searches. Any CCSD(T) value with outer waters is ωB97M-V's, plus what CCSD(T) changes in the reaction without them, in which each proton is for this counted as H₃O⁺ less H₂O. There is none if a species has another form among the waters.", "free_energies": "All methods share the terms for nuclear motion: a rigid rotor with B3LYP-D4's unscaled harmonic vibrations, from differences of its forces, with Grimme's free-rotor entropy for modes under about 100 cm⁻¹. Small imaginary wavenumbers, which waters' nearly free turns often give, count as real. The terms include the spin's multiplicity and the symmetry number, which for a complex and its clusters is that of its donors on the nearest ideal polyhedron, halved if it's chiral and its ligand isn't. A linear complex has the whole molecule's, if that is larger. Other forms, conformers and orbital degeneracy aren't counted. Solutes are at 1 mol/L, and water is the pure liquid.", "stand_ins": "So it searched again, with a closed-shell element standing in for the centre, for the forms and outer waters of [NiF₃(H₂O)₃]⁻. DFT relaxed both results with the real element, and the second was taken if it was clearly lower or a new form.", "energies": "Final energies are single points by PySCF, in the def2-TZVPD basis with density fitting, in SMD's continuum of water at 25 °C, with SMD18's radii for Br and I and at least 2 Å for each metal. Elements past Kr have def2's scalar-relativistic core potentials, and there is no other relativity, no spin–orbit coupling and no counterpoise correction. The second continuum is C-PCM, with 1.2 times the van der Waals radii (1.32 Å for H, and at least 2.4 Å for metals) and no surface tensions. The values in a vacuum are on the same structures. There most ions with two or more negative charges don't bind their last electrons, which only the basis holds in. Open shells are unrestricted. Several fillings of the centre's open shell were tried where its levels lie close. ", "water": "With outer waters, a water molecule's chemical potential is the step from (H₂O)₁₂ to (H₂O)₁₃, by the means of about 16 searches of each. Without them, it's that of one molecule in the continuum, at 55.34 mol/L.", "protons": "With outer waters, the proton's chemical potential is calculated, as the step from (H₂O)₁₂ to H⁺(H₂O)₁₂. Without them it isn't calculated: its hydration free energy is −1112.5 kJ/mol, which Tissandier and colleagues derived from measurements (as given by Kelly, Cramer and Truhlar, J. Phys. Chem. B 111, 408).", "electrons": "The electron is at the standard hydrogen electrode, with H₂ gas at 1 bar calculated in the same method.", "properties": "Charges, spins and Wiberg's bond orders are of ωB97M-V's orbitals in SMD, in intrinsic atomic orbitals that are built on the free atoms' Hartree–Fock orbitals. The frontier levels are that calculation's too, where the lowest empty one is often a diffuse state, and the dipole is about the centre of mass.", "tests": "Of 464 species that were searched again with twice the starts, 13 came out over 14 kJ/mol lower with outer waters, which is 2.5 powers of ten in a constant, and 13 as much higher. The largest fall was 25 kJ/mol. Of 925 searches of outer waters on ions that had several, 1 ended over 25 kJ/mol above their middle one, or the lower of two. Such a stray is left out, but wouldn't be noticed in a complex with a ligand, which nearly always has only one. In 189 reactions with no outer waters, ωB97M-V/def2-QZVPPD was 2.9 kJ/mol from the main method on average (4.2% of their free energies' mean size). In 189 reactions with no outer waters, ωB97M-V by Psi4 was 0.9 kJ/mol from the main method on average (1.3% of their free energies' mean size).", "runs": "The runs below include those on rival forms, whose warnings needn't apply to the forms that are used."}, "results": [{"model": "with 12 outer waters", "equation": "[NiF₃(H₂O)₃] + e⁻ ⇌ [NiF₃(H₂O)₃]⁻", "known_error": "Against 76 potentials that were measured, or follow from measured constants, ωB97M-V's values with 12 outer waters were 0.20 V off on average (34% of their mean size), with a mean error of +0.12. The other methods' average misses were: PBE0-D3(BJ) 0.19, r²SCAN-D4 0.31, CCSD(T) 0.08 (on 12). Between like-charged cases that differ only in the ion or the ligand, the 104 changes were off by 35% of their measured mean size, and 96% of the 83 of 0.2 V or more had the right sign. Within one oxidation state, the 46 changes were off by 14% of their measured mean size, and 100% of the 35 of 0.2 V or more had the right sign. The check of ωB97M-V, whose marks were 0.3 V, 50% and 85%, was passed. For the 5 with this case's charges, the mean error was +0.05, with a standard deviation of 0.33. Too few have this ion or this ligand to give an error for those.", "scatter": "Independent searches of one solute's outer waters scatter by about 6 kJ/mol, which here is a standard deviation of about 0.08 in the value.", "standard potential against the hydrogen electrode, in V": {"ωB97M-V": 2.67, "PBE0-D3(BJ)": 2.62, "r²SCAN-D4": 1.97}, "agreement": "The 3 methods agree in sign, and span 0.70, or 26% of ωB97M-V's value. They share the structures and the model of the water, whose errors aren't in that spread."}, {"model": "with no outer waters", "equation": "[NiF₃(H₂O)₃] + e⁻ ⇌ [NiF₃(H₂O)₃]⁻", "known_error": "Against 76 potentials that were measured, or follow from measured constants, ωB97M-V's values with no outer waters were 0.47 V off on average (83% of their mean size), with a mean error of +0.43. The other methods' average misses were: PBE0-D3(BJ) 0.36, r²SCAN-D4 0.27, LC-ωPBE-D3(BJ) 0.44, CCSD(T) 0.29 (on 12). Between like-charged cases that differ only in the ion or the ligand, the 104 changes were off by 29% of their measured mean size, and 99% of the 83 of 0.2 V or more had the right sign. Within one oxidation state, the 46 changes were off by 18% of their measured mean size, and 100% of the 35 of 0.2 V or more had the right sign. The check of ωB97M-V, whose marks were 0.3 V, 50% and 85%, was missed. For the 5 with this case's charges, the mean error was +0.32, with a standard deviation of 0.23. Too few have this ion or this ligand to give an error for those.", "standard potential against the hydrogen electrode, in V": {"ωB97M-V": 2.03, "PBE0-D3(BJ)": 1.77, "r²SCAN-D4": 1.13, "LC-ωPBE-D3(BJ)": 1.8}, "agreement": "The 4 methods agree in sign, and span 0.90, or 44% of ωB97M-V's value. They share the structures and the model of the water, whose errors aren't in that spread.", "in_another_continuum": {"ωB97M-V in C-PCM": 2.08}}], "free_energy's_parts_kJ_per_mol, with H₂ as the reductant": {"ωB97M-V energy in a vacuum": 1154.0, "ωB97M-V SMD solvation": -206.9, "the protons' cited hydration": -1112.5, "B3LYP-D4 nuclear motion, with spin and symmetry": -30.7, "total with no outer waters": -196.1, "ωB97M-V change to the model with outer waters": -62.0, "total with 12 outer waters": -258.1}, "species": [{"species": "[NiF₃(H₂O)₃]", "spin": "doublet", "spins_tried": ["doublet", "quartet"], "ωB97M-V_⟨S²⟩": 0.764, "coordination_number": 6, "shape": "octahedral", "opposite_each_other": ["F and F", "F and H₂O", "H₂O and H₂O"], "bonds_to_the_centre": [{"donor": "F", "B3LYP-D4_lengths_Å": [1.807, 1.808, 1.819], "ωB97M-V_bond_orders": [0.41, 0.4, 0.42]}, {"donor": "H₂O", "B3LYP-D4_lengths_Å": [1.959, 2.126, 2.127], "ωB97M-V_bond_orders": [0.26, 0.18, 0.18]}], "ωB97M-V_charges_e": {"Ni": 1.68, "F, on average": -0.69, "H₂O, on average": 0.13}, "ωB97M-V_spin_on_the_centre": 0.92, "most_positive_proton": {"on": "O", "ωB97M-V_charge_e": 0.447, "B3LYP-D4_bond_length_Å": 0.975}, "ωB97M-V_levels_eV": {"highest filled": -11.288, "lowest empty": -2.253}, "ωB97M-V_dipole_D": 9.61, "ωB97M-V_SMD_solvation_energy_kJ_per_mol": -167.2, "B3LYP-D4_zero_point_energy_kJ_per_mol": 213.1, "symmetry_number": 2, "searched": {"relaxations by the learned potential": 352, "constitutions ranked by DFT": 14, "forms that DFT began to relax": 17}, "other_forms": [{"form": "[NiF₃(H₂O)₃]", "spin": "quartet", "shape": "octahedral", "donors": {"F": 3, "H₂O": 3}, "free_energy_above_it_with_no_outer_waters_kJ_per_mol": {"ωB97M-V": 27.9, "PBE0-D3(BJ)": 14.5, "r²SCAN-D4": 23.1, "LC-ωPBE-D3(BJ)": 30.7}}], "B3LYP-D4_harmonic_wavenumbers_cm⁻¹": "26i 103 122 130 148 168 184 190 218 256 262 267 272 311 366 493 503 530 551 583 607 628 648 763 1562 1571 1588 3703 3737 3739 3778 3812 3813", "B3LYP-D4_atoms_Å": "Ni 0.000 0.000 0.000; F 0.623 -1.380 -0.988; F -0.597 1.438 0.917; F -0.243 -1.082 1.442; O 0.205 1.151 -1.572; O -1.975 -0.401 -0.678; O 1.984 0.435 0.626; H 0.234 2.086 -1.300; H 1.041 0.979 -2.041; H -2.513 -0.743 0.055; H -1.938 -1.131 -1.320; H 2.225 1.367 0.487; H 2.619 -0.074 0.094", "its_clusters_with_outer_waters": [{"hydrogen_bonds_given_to_the_outer_waters": 5, "hydrogen_bonds_taken_from_them": 3, "ωB97M-V_charge_on_them_e": 0.22, "B3LYP-D4_bonds_to_the_centre_Å": {"F": [1.801, 1.828, 1.843], "H₂O": [1.928, 2.118, 2.136]}, "ωB97M-V_chemical_potential_less_that_with_no_outer_waters_kJ_per_mol": -19.4}], "the_first_cluster's_B3LYP-D4_atoms_Å": "Ni 0.000 0.000 0.000; F 0.088 -1.702 -0.583; F -0.043 1.727 0.598; F -0.573 -0.604 1.644; O 0.595 0.645 -1.717; O -2.030 0.141 -0.650; O 2.025 -0.182 0.591; H -0.119 1.203 -2.134; H 0.760 -0.126 -2.342; H -2.333 -0.750 -0.973; H -2.073 0.747 -1.425; H 2.441 0.694 0.607; H 2.500 -0.693 -0.124; O -2.300 -2.645 1.398; H -1.610 -1.944 1.483; H -3.091 -2.264 1.855; O -3.791 3.615 1.021; H -3.967 2.641 1.036; H -4.565 4.003 0.587; O -4.410 -1.346 2.588; H -4.363 -0.521 2.042; H -5.281 -1.725 2.394; O -1.455 3.755 -0.468; H -0.915 3.062 -0.025; H -2.308 3.754 0.030; O -2.810 -2.367 -1.239; H -2.670 -2.598 -0.279; H -3.750 -2.522 -1.418; O -4.144 0.879 0.981; H -3.354 0.627 0.447; H -4.903 0.770 0.359; O -6.296 0.574 -0.721; H -6.393 -0.349 -1.002; H -6.176 1.067 -1.548; O 1.130 -1.403 -3.285; H 0.374 -2.050 -3.253; H 1.313 -1.238 -4.222; O 3.152 -1.641 -1.369; H 2.500 -1.612 -2.106; H 3.974 -1.284 -1.740; O -0.925 -3.160 -3.115; H -1.414 -3.323 -3.935; H -1.608 -2.897 -2.453; O -1.533 2.055 -2.520; H -1.792 2.367 -3.399; H -1.589 2.826 -1.890; O -1.482 -5.126 2.266; H -1.179 -5.581 1.467; H -1.768 -4.234 1.952"}, {"species": "[NiF₃(H₂O)₃]⁻", "spin": "triplet", "spins_tried": ["triplet"], "ωB97M-V_⟨S²⟩": 2.003, "coordination_number": 6, "shape": "octahedral", "opposite_each_other": ["F and H₂O", "F and H₂O", "F and H₂O"], "bonds_to_the_centre": [{"donor": "F", "B3LYP-D4_lengths_Å": [1.985, 1.994, 2.005], "ωB97M-V_bond_orders": [0.2, 0.2, 0.19]}, {"donor": "H₂O", "B3LYP-D4_lengths_Å": [2.155, 2.169, 2.183], "ωB97M-V_bond_orders": [0.13, 0.13, 0.12]}], "ωB97M-V_charges_e": {"Ni": 1.42, "F, on average": -0.85, "H₂O, on average": 0.04}, "ωB97M-V_spin_on_the_centre": 1.79, "most_positive_proton": {"on": "O", "ωB97M-V_charge_e": 0.424, "B3LYP-D4_bond_length_Å": 0.971}, "ωB97M-V_levels_eV": {"highest filled": -10.013, "lowest empty": 0.795}, "ωB97M-V_dipole_D": 11.5, "ωB97M-V_SMD_solvation_energy_kJ_per_mol": -374.1, "B3LYP-D4_zero_point_energy_kJ_per_mol": 203.3, "symmetry_number": 3, "searched": {"relaxations by the learned potential": 704, "constitutions ranked by DFT": 29, "forms that DFT began to relax": 30}, "other_forms": [{"form": "[NiF₃(H₂O)₂]⁻", "spin": "triplet", "shape": "square pyramidal", "donors": {"F": 3, "H₂O": 2}, "free_energy_above_it_with_no_outer_waters_kJ_per_mol": {"ωB97M-V": 5.3, "PBE0-D3(BJ)": 2.0, "r²SCAN-D4": 12.0, "LC-ωPBE-D3(BJ)": -0.5}}], "B3LYP-D4_harmonic_wavenumbers_cm⁻¹": "27 58 92 108 118 126 153 160 184 223 230 236 236 275 277 372 378 397 478 484 497 549 574 623 1568 1570 1572 3606 3676 3714 3803 3807 3809", "B3LYP-D4_atoms_Å": "Ni 0.000 0.000 0.000; F -0.802 -1.825 -0.043; F -0.349 0.422 1.929; F -1.520 0.990 -0.806; O 1.797 -0.749 0.989; O 0.995 1.888 -0.295; O 0.678 -0.677 -1.946; H 1.362 -0.499 1.832; H 1.821 -1.719 0.994; H 1.225 2.314 0.547; H 0.206 2.364 -0.610; H 0.279 -1.556 -1.803; H 1.635 -0.836 -1.985", "its_clusters_with_outer_waters": [{"hydrogen_bonds_given_to_the_outer_waters": 6, "hydrogen_bonds_taken_from_them": 9, "ωB97M-V_charge_on_them_e": -0.26, "B3LYP-D4_bonds_to_the_centre_Å": {"F": [2.024, 2.055, 2.065], "H₂O": [2.098, 2.105, 2.135]}, "ωB97M-V_chemical_potential_less_that_with_no_outer_waters_kJ_per_mol": -88.4}], "the_first_cluster's_B3LYP-D4_atoms_Å": "Ni 0.000 0.000 0.000; F -1.055 -1.763 -0.054; F -0.647 0.331 1.889; F -1.594 1.010 -0.840; O 1.659 -1.040 0.773; O 1.148 1.799 0.035; O 0.706 -0.291 -1.954; H 2.205 -0.524 1.416; H 1.337 -1.839 1.248; H 1.147 2.125 0.972; H 0.676 2.484 -0.502; H 0.217 -1.040 -2.366; H 1.670 -0.511 -2.015; O 3.282 0.563 2.341; H 2.618 1.233 2.603; H 3.668 0.919 1.513; O 3.811 1.359 -0.319; H 4.303 2.146 -0.599; H 2.859 1.629 -0.294; O -1.024 4.054 3.172; H -1.684 3.349 2.943; H -1.087 4.702 2.455; O -2.700 -0.010 -3.035; H -2.415 0.536 -3.782; H -2.277 0.403 -2.242; O -2.610 1.893 2.669; H -1.889 1.272 2.388; H -3.234 1.860 1.914; O -0.498 3.285 -1.535; H -0.933 4.030 -1.095; H -1.060 2.495 -1.332; O -1.107 -2.277 -2.658; H -1.734 -1.570 -2.932; H -1.156 -2.243 -1.673; O 3.402 -0.727 -2.065; H 3.674 0.029 -1.490; H 3.764 -0.522 -2.940; O 0.993 2.173 2.719; H 0.355 1.430 2.552; H 0.415 2.940 2.938; O 0.219 -3.196 1.726; H -0.366 -2.779 1.043; H 0.479 -4.051 1.352; O -3.935 1.256 0.297; H -4.556 1.676 -0.317; H -3.065 1.219 -0.179; O -3.651 -1.571 0.623; H -2.697 -1.624 0.381; H -3.871 -0.622 0.527"}], "run_times": ["a search by a learned potential (OrbMol-v2, with a cheap continuum), with single points and forces by B3LYP-D4 in C-PCM water in PySCF, 3 runs (13 atoms): 144 to 274 s each on 8 vCPUs (AMD EPYC).", "relaxation of the likeliest forms by B3LYP-D4 in C-PCM water, in PySCF, 6 runs (10 to 13 atoms): 368 to 1,050 s each on 8 vCPUs (AMD EPYC, Intel Xeon).", "a search by a learned potential (OrbMol-v2, with a cheap continuum), with single points by B3LYP-D4 in C-PCM water in PySCF, 2 runs (3 to 13 atoms): 18 to 128 s each on 8 vCPUs (AMD EPYC).", "relaxation of the likeliest forms by B3LYP-D4 in C-PCM water, in PySCF (3 atoms): 17 s on 4 vCPUs (AMD EPYC).", "vibrations by B3LYP-D4 in C-PCM water, in PySCF, 3 runs (2 to 10 atoms): 5 to 234 s each on 4 vCPUs (AMD EPYC).", "def2-TZVPD single points in PySCF, in four functionals in SMD water, and in ωB97M-V also in C-PCM and a vacuum, 19 runs (2 to 13 atoms): 5 to 435 s each on 4 vCPUs (AMD EPYC, Intel Xeon).", "vibrations by B3LYP-D4 in C-PCM water, in PySCF, 3 runs (13 atoms): 176 to 195 s each on 16 vCPUs (Intel Xeon).", "a search of outer waters by a learned potential (OrbMol-v2, with a cheap continuum), 2 runs (49 atoms): 475 to 944 s each on 32 vCPUs (AMD EPYC, Intel Xeon).", "relaxation with outer waters by B3LYP-D4 in C-PCM water, in PySCF, 3 runs (49 atoms): 1,002 to 1,413 s each on 16 vCPUs (AMD EPYC, Intel Xeon).", "vibrations with outer waters by B3LYP-D4 in C-PCM water, in PySCF, 6 runs (49 atoms): 1,052 to 1,885 s each on 32 vCPUs (AMD EPYC, Intel Xeon).", "def2-TZVPD single points in PySCF, in three functionals in SMD water, 2 runs (49 atoms): 960 to 1,649 s each on 16 vCPUs (AMD EPYC).", "a search by a learned potential (OrbMol-v2, with a cheap continuum and a closed-shell stand-in for the centre), with single points by B3LYP-D4 in C-PCM water in PySCF (10 atoms): 72 s on 8 vCPUs (AMD EPYC).", "a search by a learned potential (OrbMol-v2, with a cheap continuum and a closed-shell stand-in for the centre), with single points and forces by B3LYP-D4 in C-PCM water in PySCF (13 atoms): 254 s on 8 vCPUs (AMD EPYC).", "a search of outer waters by a learned potential (OrbMol-v2, with a cheap continuum), with a closed-shell stand-in for the centre (49 atoms): 1,306 s on 32 vCPUs (AMD EPYC).", "relaxation by B3LYP-D4 in C-PCM water, in PySCF (2 atoms): 17 s on 4 vCPUs (AMD EPYC)."]}